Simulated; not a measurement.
{"formula": "VO2", "space_group": "P4_2/mnm", "property": "orbital make-up of the electronic states", "method": {"name": "r²SCAN+U (U = 1 eV on V), with Löwdin's projections of the states", "program": "our DFT code", "known_error": "In our tests on eleven compounds of Cr to Ni, VASP's U, which acts on other orbitals than our DFT code's, gave the d states 1 to 9 points more of the valence edge, in one made the lowest empty state another band's, and moved the d states' centre up by up to 0.4 eV and the anion's p down by up to 0.6 in the five where those were compared, while another choice of orbitals often changes a share by 10 to 60% of itself."}, "notes": ["Our DFT code projects the states on free atoms' orbitals, made orthogonal by Löwdin's method, and our own script averages over energy, so counts and shares are approximate.", "A shell's centre is the mean energy of the middle 80% of its filled states, over all its element's atoms, and its marks are the means around their 10% and 90% points. Its count includes its share of the bonds, so a formally empty shell has one too.", "What a shell has below the lowest energy that is counted, as in the 2s bands of N, O and F, is left out, so its count can be short.", "Energies are from the valence-band top, and states are counted down to −12 eV. A shell may have gaps between its marks, so its centre is a mean and needn't be a level. Weight in a distant band can pull a mark far out, and the centre too.", "The U lowers the filled states of the shell that it acts on and raises the empty ones, so these figures depend on its size.", "The shares of the highest filled and the lowest empty state are means over any states that are degenerate with them. Those within 0.3 eV can differ, since a flatter band nearby can outweigh that state.", "The rest of the states lies in shells that aren't named, such as most elements' outer s, or in no orbital, as between the atoms. Most metals' empty p shells aren't projected on, so their neighbours' counts and shares take in part of that weight.", "The remaining notes are on the crystal's structure and ground state.", "A measured crystal that otherwise matches it is reported with a distortion to a lower symmetry, which the calculated one lacks.", "r²SCAN+U can choose the wrong magnetic order, or give one to a crystal that really has none.", "A U can give moments to a compound with one d electron that really has none, as it does the metal SrVO₃, and VO₂, whose ions really pair."], "caution": "The crystal's structure or ground state is in some doubt; see the notes after the results.", "structure": {"cell": {"a": 4.448, "c": 2.997}, "sites": [["V", "2a", 0, 0, 0], ["O", "4f", 0.2985, 0.2985, 0]], "relaxed_in": "r²SCAN+U (U = 1 eV on V)", "starting_structure": "a calculated one from the Alexandria database"}, "values": {"filled_shells": {"V 3d": {"electrons_per_atom": 2.9, "centre_eV": -3.47, "lower_mark_eV": -6.1, "upper_mark_eV": -0.3}, "O 2p": {"electrons_per_atom": 4.9, "centre_eV": -3.85, "lower_mark_eV": -6.0, "upper_mark_eV": -1.8}}, "shares_within_0.3_eV_of_the_valence_band_top_percent": {"V 3d": 74, "O 2p": 24, "the rest": 2}, "shares_within_0.3_eV_of_the_conduction_band_bottom_percent": {"V 3d": 89, "O 2p": 10, "the rest": 1}, "shares_of_the_highest_filled_state_percent": {"V 3d": 67, "O 2p": 32, "the rest": 2}, "shares_of_the_lowest_empty_state_percent": {"V 3d": 92, "O 2p": 7, "the rest": 2}, "other_spins_edge_below_the_valence_band_top_eV": 0.85, "other_spins_edge_above_the_conduction_band_bottom_eV": 0.92, "top_and_bottom_have_opposite_spins": false}, "ground_state": {"method": "r²SCAN+U", "program": "our DFT code", "energy_above_hull_meV_per_atom": 9, "magnetic_order": "ferromagnetic", "kind_of_order_is_decided_in_this_method": false}, "notes_on_the_results": {"notes": ["The remaining notes are on the crystal's structure and ground state.", "The crystal's relaxation began in space group Imma with 12 atoms in the primitive cell, and ended within 0.03 Å of the higher symmetry of space group P4_2/mnm.", "The crystal lies 9 meV per atom above another structure of this formula, one from our own calculations in space group P2_1/c.", "The magnetic order is undecided, since the lowest states are too close to rank with confidence.", "The gap depends on the order: in r²SCAN+U and on the same k-points, another state, with opposed spins and no net moment, has a gap that is 0.41 eV wider.", "A distortion to a lower symmetry strains the crystal by up to 0.3% and shifts atoms by up to 0.08 Å, which is averaged out in the structure that is given.", "The electrons with a U may settle in several states, and this is the lowest that a search found in this cell."]}, "run_times": {"this_property": ["Our DFT code, r²SCAN+U single point with density of states (48 atoms, 72 k-points, 462-point k-mesh for the density of states, spin-polarised): 6.8 min on 16 vCPUs (AMD EPYC)."]}}